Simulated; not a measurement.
{"material": "amorphous Sn₇₇Ga₁₂In₁₁ oxide", "family": "amorphous oxide semiconductors", "design": {"base": "Sn", "second": "In", "second_percent": 11, "third": "Ga", "third_percent": 12, "fourth": null, "fourth_percent": 0}, "nominal_atomic_percent": {"Ga": 4.16, "In": 3.81, "O": 65.34, "Sn": 26.69}, "method": "One cell of this glass, which learned potentials quenched from the melt and DFT then relaxed. One cell's values scatter about the glass's. Springs kept the hot anions from pairing. So fast a quench leaves more disorder than a real glass has, and the composition may really crystallise or unmix. VASP then calculated the cells in r²SCAN+rVV10 at one k-point, without spin. A cell counts as relaxed if no force is over 0.15 eV/Å. A learned potential proposes how the ions follow a strain or a field, and directions in which it slides are pinned. That can leave one cell's modulus a fifth too high. The moduli are Voigt's averages, an upper bound. Neighbours are counted within 1.32 times the cation's usual distance to its three nearest anions, and their means are over the cations. The mean bond length averages each kind of bond's median. The formation energy is from the elements' crystals and molecules, whose runs had their own cutoff and k-meshes, with no correction. The electrons' responses are plain r²SCAN's. The spectrum is of independent electrons on a finer mesh, with the empty bands raised by HSE06's shift. Tauc's line is fitted where α is 30,000 to 200,000 per cm, and no gap is given where it ends well below the cells' lowest transitions. The index is at 633 nm, from ε∞ in a finite field, with that spectrum's dispersion.", "check_against_measurements": {"summary": "Against measurements on dense films and bulk glasses of oxides and oxynitrides, this method's mean error, and its root-mean-square error in a change, were: density 1% low and 5% (45 cases); Young's modulus 18% low and 21% (29 cases); index 1% high and 3% (34 cases); dielectric constant κ 3% low and 37% (76 cases); Tauc gap 13% low and 23% (31 cases, and 1 with no value). Over amorphous materials of all sorts, they were 1% high and 2% for 50 bond lengths, and 1% high and 13% for 53 coordination numbers. No formation energy or thermal conductivity was compared.", "properties": {"density": {"bar": "met", "least_change_taken_as_resolved": "12%"}, "Young's modulus": {"bar": "missed, with an error in a change of 21% (23% among films), against a bar of 11% and 64% for predicting no change", "least_change_taken_as_resolved": "26%"}, "refractive index": {"bar": "missed, with an error in a change of 4.1% among films, against a bar of 3.5% and 19% for predicting no change", "least_change_taken_as_resolved": "7%"}, "dielectric constant κ": {"bar": "missed, with an error in a change of 37% (45% among films), against a bar of 15% and 90% for predicting no change", "least_change_taken_as_resolved": "57%"}, "mean bond length": {"bar": "missed, with an error in a change of 2.7% among films, against a bar of 2% and 22% for predicting no change", "least_change_taken_as_resolved": "4%"}, "mean coordination number": {"bar": "missed, with an error in a change of 13% (15% among films), against a bar of 10% and 69% for predicting no change", "least_change_taken_as_resolved": "17%"}}}, "atoms_in_the_cell": {"Ga": 4, "In": 4, "O": 66, "Sn": 27}, "density_g_per_cm3": 6.587, "youngs_modulus_gpa": 138.068, "mean_coordination": 5.8, "mean_bond_length_angstrom": 2.064, "formation_energy_ev_per_atom": -1.77, "bulk_modulus_gpa": 127.123, "shear_modulus_gpa": 52.339, "failures": [], "structure_from_the_learned_potential": {"cubic_cell_side_angstrom": 10.826, "positions_angstrom": {"Ga": [[5.849, 8.37, 2.683], [10.595, 8.77, 10.267], [9.746, 5.103, 2.196], [2.687, 6.824, 6.669]], "In": [[9.256, 0.595, 4.854], [3.973, 0.707, 2.498], [3.094, 8.811, 0.234], [0.907, 5.934, 9.621]], "O": [[5.886, 1.279, 6.731], [0.451, 10.364, 9.502], [7.88, 0.542, 0.1], [8.505, 4.469, 3.51], [3.109, 4.828, 3.214], [1.13, 0.333, 7.243], [1.485, 6.85, 4.576], [0.468, 1.014, 4.264], [1.817, 2.178, 10.211], [3.32, 10.15, 9.264], [4.585, 6.877, 2.902], [7.336, 7.331, 3.149], [0.522, 4.214, 2.889], [4.774, 4.402, 0.465], [4.631, 9.502, 3.594], [3.825, 7.73, 5.424], [9.994, 9.793, 6.031], [5.138, 4.385, 7.486], [5.853, 1.165, 3.518], [3.291, 5.236, 5.731], [10.56, 5.021, 5.631], [10.325, 9.403, 1.152], [0.182, 1.293, 1.482], [7.15, 9.705, 2.227], [8.59, 0.21, 7.626], [1.466, 9.371, 4.124], [9.742, 5.416, 8.8], [7.914, 3.029, 8.151], [1.88, 5.483, 7.799], [4.859, 0.745, 0.622], [4.422, 9.882, 6.756], [8.669, 1.493, 2.967], [4.246, 7.058, 7.857], [3.236, 1.776, 7.364], [7.846, 8.332, 0.174], [2.017, 3.181, 5.579], [6.292, 10.386, 9.129], [9.548, 1.897, 9.845], [10.045, 3.704, 0.879], [10.326, 6.971, 10.822], [1.555, 8.09, 9.697], [7.95, 4.817, 6.317], [7.067, 7.805, 7.852], [3.057, 2.513, 1.656], [5.435, 2.074, 9.251], [1.364, 8.164, 6.797], [1.742, 4.91, 0.468], [7.977, 2.204, 5.33], [6.688, 5.646, 9.868], [7.289, 2.901, 1.285], [9.097, 7.438, 5.794], [8.378, 5.798, 0.983], [9.735, 9.563, 3.545], [5.629, 3.509, 4.943], [9.851, 6.841, 3.131], [6.02, 4.566, 2.811], [3.799, 6.71, 10.531], [9.495, 8.311, 8.771], [3.4, 4.013, 9.282], [3.481, 0.759, 4.588], [6.802, 9.431, 5.641], [5.051, 8.754, 0.94], [2.415, 10.264, 1.75], [6.164, 6.421, 5.318], [0.225, 2.869, 7.578], [2.315, 7.531, 1.835]], "Sn": [[3.09, 3.801, 7.277], [7.694, 1.224, 9.024], [0.426, 1.459, 8.945], [9.078, 1.895, 1.047], [9.64, 4.214, 7.215], [8.475, 9.079, 7.17], [2.988, 8.157, 3.65], [3.312, 5.772, 1.422], [10.77, 8.217, 4.948], [8.141, 6.094, 4.659], [5.538, 7.999, 6.554], [6.421, 10.045, 0.332], [1.914, 1.217, 5.654], [6.619, 3.229, 6.644], [8.494, 6.768, 9.818], [3.989, 2.512, 10.638], [4.777, 5.576, 9.179], [1.75, 9.488, 8.187], [6.714, 4.762, 0.955], [8.772, 8.365, 2.085], [1.153, 3.096, 1.222], [4.821, 5.273, 4.302], [0.577, 10.468, 2.579], [7.14, 2.799, 3.498], [5.382, 0.045, 5.144], [1.41, 4.812, 4.543], [4.676, 0.47, 8.209]]}}, "structure_relaxed_by_dft": {"cubic_cell_side_angstrom": 10.802, "positions_angstrom": {"Ga": [[5.842, 8.352, 2.683], [10.571, 8.746, 10.247], [9.734, 5.096, 2.184], [2.668, 6.804, 6.655]], "In": [[9.234, 0.595, 4.831], [3.968, 0.706, 2.492], [3.088, 8.797, 0.229], [0.89, 5.909, 9.607]], "O": [[5.877, 1.275, 6.72], [0.452, 10.341, 9.486], [7.875, 0.532, 0.099], [8.491, 4.453, 3.501], [3.096, 4.813, 3.208], [1.128, 0.324, 7.22], [1.477, 6.835, 4.558], [0.471, 1.022, 4.244], [1.82, 2.16, 10.187], [3.311, 10.126, 9.242], [4.575, 6.857, 2.888], [7.327, 7.304, 3.144], [0.516, 4.181, 2.886], [4.757, 4.381, 0.483], [4.623, 9.488, 3.593], [3.813, 7.709, 5.408], [9.982, 9.784, 6.023], [5.114, 4.377, 7.47], [5.86, 1.162, 3.501], [3.276, 5.215, 5.724], [10.529, 4.998, 5.613], [10.301, 9.388, 1.154], [0.178, 1.291, 1.47], [7.151, 9.685, 2.224], [8.591, 0.206, 7.636], [1.473, 9.369, 4.127], [9.708, 5.399, 8.777], [7.898, 3.03, 8.129], [1.861, 5.463, 7.789], [4.858, 0.742, 0.617], [4.409, 9.858, 6.734], [8.653, 1.492, 2.95], [4.222, 7.058, 7.849], [3.23, 1.766, 7.355], [7.828, 8.314, 0.165], [2.005, 3.16, 5.56], [6.278, 10.349, 9.098], [9.526, 1.91, 9.812], [10.024, 3.709, 0.855], [10.293, 6.945, 0.009], [1.556, 8.055, 9.668], [7.922, 4.814, 6.299], [7.044, 7.783, 7.842], [3.051, 2.504, 1.665], [5.447, 2.072, 9.235], [1.338, 8.14, 6.78], [1.736, 4.901, 0.473], [7.967, 2.203, 5.324], [6.666, 5.633, 9.839], [7.27, 2.902, 1.256], [9.075, 7.426, 5.787], [8.347, 5.793, 0.98], [9.714, 9.536, 3.545], [5.597, 3.492, 4.932], [9.845, 6.824, 3.121], [6.018, 4.562, 2.816], [3.804, 6.701, 10.514], [9.479, 8.284, 8.741], [3.39, 4.002, 9.273], [3.491, 0.776, 4.58], [6.799, 9.413, 5.626], [5.042, 8.732, 0.938], [2.411, 10.245, 1.74], [6.142, 6.415, 5.306], [0.248, 2.878, 7.571], [2.297, 7.522, 1.832]], "Sn": [[3.059, 3.786, 7.271], [7.665, 1.229, 9.006], [0.423, 1.452, 8.921], [9.056, 1.901, 1.032], [9.61, 4.194, 7.196], [8.455, 9.061, 7.153], [2.981, 8.146, 3.641], [3.301, 5.764, 1.422], [10.75, 8.203, 4.944], [8.122, 6.079, 4.653], [5.518, 7.986, 6.541], [6.421, 10.01, 0.323], [1.914, 1.202, 5.635], [6.594, 3.232, 6.63], [8.465, 6.748, 9.785], [3.986, 2.5, 10.619], [4.759, 5.57, 9.151], [1.742, 9.458, 8.169], [6.689, 4.762, 0.957], [8.762, 8.337, 2.078], [1.153, 3.086, 1.219], [4.802, 5.26, 4.298], [0.576, 10.45, 2.572], [7.127, 2.797, 3.489], [5.385, 0.053, 5.131], [1.403, 4.795, 4.532], [4.666, 0.465, 8.194]]}}, "run_times": ["melt and quench on the learned potential PET-MAD-S 1.6 (with VASP's single points, to correct its pressure), 6 runs (101 atoms): 2,706 to 5,806 s each on 16 vCPUs (AMD EPYC).", "r²SCAN+rVV10 relaxation in VASP, 6 runs (101 atoms): 833 to 4,713 s each on 16 vCPUs (AMD EPYC, Intel Xeon).", "r²SCAN response to a field in VASP, 4 runs (101 atoms): 2,147 to 5,131 s each on 16 vCPUs (AMD EPYC).", "r²SCAN+rVV10 force constants in VASP, 4 runs (101 atoms): 1,493 to 2,956 s each on 16 vCPUs (AMD EPYC, Intel Xeon).", "r²SCAN+rVV10 elastic constants in VASP, 6 runs (101 atoms): 2,128 to 8,815 s each on 16 vCPUs (AMD EPYC, Intel Xeon).", "HSE06 levels in VASP, 4 runs (101 atoms): 285 to 361 s each on 16 vCPUs (AMD EPYC, Intel Xeon).", "r²SCAN optical spectrum in VASP, 4 runs (101 atoms): 1,707 to 2,830 s each on 16 vCPUs (AMD EPYC)."]}